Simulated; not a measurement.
{"property": "binding energies and charge levels of a defect pair", "host": "bixbyite Y₂O₃", "formula": "Y2O3", "space_group": "Ia-3", "defect": "N on a site of O next to a vacancy of Y", "symbol": "N_O–v_Y", "method": "The defects' values and the gaps are calculated by DFT, and not measured. The main ones are the hybrid HSE06's, with PBE0's and r²SCAN's beside them where those were obtained. The program is the DFT code, a plane-wave PAW code, at 420 eV, with one mean-value k-point in each supercell. In every functional the cell is held at r²SCAN's lattice, and the host's sites and the distances between them are r²SCAN's. At each charge r²SCAN relaxed many starts in the small cell (sites, bonds made or broken, spins and random moves), and the best of those in the main cell. HSE06 then relaxed the best few at the charges that might be stable, with further starts where a carrier might settle on one atom. PBE0, whose gap is wider, relaxed HSE06's lowest states again. Charged cells have Kumagai and Oba's correction (Phys. Rev. B 89, 195205), by our own code, with the static permittivity. Band edges are the perfect crystal's in the same functional, a hybrid's from a coarse mesh plus r²SCAN's change to a fine one, and they aren't shifted to the measured gap. As a check of the size, r²SCAN's lowest structures were relaxed again in the large cell. There is no spin–orbit coupling, dispersion term or vibrational energy. Each run's spin is collinear and fixed. Open shells with no net spin were tried only on dangling bonds in a covalent crystal, or where some moments had turned over by themselves. Holes on separate anions were mostly tried only with parallel spins, so their net spin is undecided.", "known_error": "Against 60 measured levels of pairs, most of them in Si and none a deep one in an oxide, this method's HSE06 missed by 0.09 eV on average and by at most 0.42, so close levels or spins may be in the wrong order, and 14 of the 60 came out metastable or at or beyond a band's edge. Against 18 measured binding energies HSE06 missed by 0.21 eV on average and by at most 0.74, nearly always binding too strongly. Other functionals' values weren't checked against measurements. Levels in wide-gap oxides and nitrides are probably less sure, since they move with the share of exact exchange. The large cell moved about 95% of r²SCAN's levels and bindings by 0.09 eV or less, though it tends to move a layered host's further. Searching 61 defects again, with three times the random moves, found a lower state in HSE06 for 5 of them, by 0.2 to 0.5 eV, and at 7 of 183 stable charges.", "definitions": "The two parts are nearest neighbours of their kinds of site, and an interstitial lies beside its partner or on an atom beside it. A binding energy is the separate parts' energy less the pair's, so it's positive where they attract. At a fixed charge the parts share it in the cheapest way that their counted states allow, which may leave a hole (h⁺) or an electron (e⁻) to the crystal. At a given Fermi level each has its own stable charge, and electrons come and go at that level. A neutral defect is the lowest of its neutral state and its charged ones with their carriers given to the crystal, at the band's edge or self-trapped. Each charge has the lowest sites, shape and spin that were found for it, so a level may join states on unlike sites. Levels are thermodynamic. Stable charges, structures and unlabelled values are HSE06's. A level at or just beyond an edge is of a localised state, and may lie inside the real gap, above all where HSE06's is too narrow. Another functional's values are for the same charges, from its own valence band, and may lie outside its own gap. They're left out where no such state was obtained in it, or its lowest isn't counted. A state isn't counted if a carrier has over 30% of its weight spread on the far half of the atoms, so shallow, hydrogen-like levels are missing, and such a donor or acceptor shows as charged across the gap. Nor is one in which the host breaks down at an extreme charge, by joining its anions with more holes than the parts bring or by further atoms leaving their sites, though most that have a milder charge's shape do count, as do most pairs with v_O at +2. Such states weren't searched in full. A state's energy is its cell's less the perfect cell's, with its electrons exchanged at the valence band's top and no reservoir for its atoms. Its nearest atoms are in Å from its middle. An atom's moment is the spin in its share of the cell, which can be a neighbour's dangling bond's. A small v is a vacancy.", "notes_with_values_in_HSE06_unless_they_name_another_method": ["Some of these results are doubtful; see the notes after them."], "band_gap_eV": {"HSE06": 5.66, "PBE0": 6.38, "r2SCAN": 4.68}, "binding_energies": {"at_fixed_charge": [{"reaction": "N_O(+4) + v_Y(0) → N_O–v_Y(+4)", "binding_eV": {"HSE06": 4.73, "PBE0": 4.73, "r2SCAN": 4.75, "r2SCAN_in_the_large_cell": 4.65}}, {"reaction": "N_O(+2) + v_Y(0) → N_O–v_Y(+2)", "binding_eV": {"HSE06": 5.56, "PBE0": 5.57, "r2SCAN": 5.61, "r2SCAN_in_the_large_cell": 5.58}}, {"reaction": "N_O(+2) + v_Y(-1) → N_O–v_Y(+1)", "binding_eV": {"HSE06": 5.39, "PBE0": 5.41, "r2SCAN": 5.47, "r2SCAN_in_the_large_cell": 5.41}}, {"reaction": "N_O(0) + v_Y(0) → N_O–v_Y(0)", "binding_eV": {"HSE06": 4.46, "PBE0": 4.47, "r2SCAN": 4.45, "r2SCAN_in_the_large_cell": 4.44}}, {"reaction": "N_O(0) + v_Y(-3) → N_O–v_Y(-3)", "binding_eV": {"HSE06": 0.08, "PBE0": 0.09, "r2SCAN": 0.06, "r2SCAN_in_the_large_cell": 0.07}}, {"reaction": "N_O(-1) + v_Y(-3) → N_O–v_Y(-4)", "binding_eV": {"HSE06": -1.55, "PBE0": -1.56, "r2SCAN": -1.51, "r2SCAN_in_the_large_cell": -1.49}}], "by_fermi_level_in_HSE06": [{"fermi_level": "the host's own trapped hole's", "reaction": "N_O(+4) + v_Y(+2) + 2 e⁻ → N_O–v_Y(+4)", "doubt": "Undecided, since in HSE06 it would move by -0.6 eV with the rearranged states that aren't counted.", "binding_eV": {"HSE06": 3.41}}, {"fermi_level": "mid-gap", "reaction": "N_O(-1) + v_Y(-3) → N_O–v_Y(0) + 4 e⁻", "binding_eV": {"HSE06": 0.95}}, {"fermi_level": "the conduction band's bottom", "reaction": "N_O(-1) + v_Y(-3) → N_O–v_Y(-4)", "binding_eV": {"HSE06": -1.55}}], "between_neutral_defects_in_HSE06": {"binding_eV": {"HSE06": 4.46}, "with_their_carriers_in_the_crystal": []}, "further_apart_in_r2SCAN": {"charge": -4, "about": "Some pairings beyond nearest neighbours, on the nearest pair's kinds of site, each relaxed once at its spin, with no search. A negative energy means that it's bound more strongly.", "pairings": [{"sites_apart_Å": 4.19, "energy_above_the_nearest_pair_eV": {"r2SCAN": -0.83}}, {"sites_apart_Å": 4.33, "energy_above_the_nearest_pair_eV": {"r2SCAN": -0.73}}, {"sites_apart_Å": 4.72, "energy_above_the_nearest_pair_eV": {"r2SCAN": -0.75}}]}}, "stable_charges_in_HSE06": [4, 2, 1, 0, -3, -4], "charge_transition_levels": [{"transition": "(+4/+2)", "above_valence_band_eV": {"HSE06": 0.86, "PBE0": 1.24, "r2SCAN": 0.01, "r2SCAN_in_the_large_cell": 0.02}, "below_conduction_band_in_HSE06_eV": 4.79}, {"transition": "(+2/+1)", "above_valence_band_eV": {"HSE06": 2.21, "PBE0": 2.59, "r2SCAN": 1.36, "r2SCAN_in_the_large_cell": 1.39}, "below_conduction_band_in_HSE06_eV": 3.45}, {"transition": "(+1/0)", "above_valence_band_eV": {"HSE06": 2.44, "PBE0": 2.82, "r2SCAN": 1.61, "r2SCAN_in_the_large_cell": 1.63}, "below_conduction_band_in_HSE06_eV": 3.22}, {"transition": "(0/-3)", "above_valence_band_eV": {"HSE06": 3.25, "PBE0": 3.64, "r2SCAN": 2.45, "r2SCAN_in_the_large_cell": 2.44}, "below_conduction_band_in_HSE06_eV": 2.41}, {"transition": "(-3/-4)", "above_valence_band_eV": {"HSE06": 4.07, "PBE0": 4.48, "r2SCAN": 3.28, "r2SCAN_in_the_large_cell": 3.27}, "below_conduction_band_in_HSE06_eV": 1.59}], "levels_of_metastable_charges_between": [{"transition": "(+4/+3)", "above_valence_band_eV": {"HSE06": 1.04, "r2SCAN": 0.23}, "below_conduction_band_in_HSE06_eV": 4.62}, {"transition": "(+3/+2)", "above_valence_band_eV": {"HSE06": 0.69, "r2SCAN": -0.21}, "below_conduction_band_in_HSE06_eV": 4.97}, {"transition": "(0/-1)", "above_valence_band_eV": {"HSE06": 3.43, "r2SCAN": 2.61}, "below_conduction_band_in_HSE06_eV": 2.23}, {"transition": "(-1/-2)", "above_valence_band_eV": {"HSE06": 3.45, "r2SCAN": 2.63}, "below_conduction_band_in_HSE06_eV": 2.21}, {"transition": "(-2/-3)", "above_valence_band_eV": {"HSE06": 2.87, "r2SCAN": 2.1}, "below_conduction_band_in_HSE06_eV": 2.79}], "parts_alone": {"N_O": {"stable_charges_in_HSE06": [4, 2, 0, -1], "charge_transition_levels": [{"transition": "(+4/+2)", "above_valence_band_eV": {"HSE06": 1.28, "PBE0": 1.65, "r2SCAN": 0.44, "r2SCAN_in_the_large_cell": 0.49}, "below_conduction_band_in_HSE06_eV": 4.38}, {"transition": "(+2/0)", "above_valence_band_eV": {"HSE06": 1.78, "PBE0": 2.15, "r2SCAN": 0.91, "r2SCAN_in_the_large_cell": 0.94}, "below_conduction_band_in_HSE06_eV": 3.88}, {"transition": "(0/-1)", "above_valence_band_eV": {"HSE06": 2.44, "PBE0": 2.83, "r2SCAN": 1.71, "r2SCAN_in_the_large_cell": 1.71}, "below_conduction_band_in_HSE06_eV": 3.22}], "levels_of_metastable_charges_between": [{"transition": "(+4/+3)", "above_valence_band_eV": {"HSE06": 1.36, "PBE0": 1.73, "r2SCAN": 0.43, "r2SCAN_in_the_large_cell": 0.46}, "below_conduction_band_in_HSE06_eV": 4.3}, {"transition": "(+3/+2)", "above_valence_band_eV": {"HSE06": 1.2, "PBE0": 1.58, "r2SCAN": 0.45, "r2SCAN_in_the_large_cell": 0.52}, "below_conduction_band_in_HSE06_eV": 4.46}, {"transition": "(+2/+1)", "above_valence_band_eV": {"HSE06": 2.06, "PBE0": 2.45, "r2SCAN": 1.24, "r2SCAN_in_the_large_cell": 1.27}, "below_conduction_band_in_HSE06_eV": 3.6}, {"transition": "(+1/0)", "above_valence_band_eV": {"HSE06": 1.49, "PBE0": 1.86, "r2SCAN": 0.58, "r2SCAN_in_the_large_cell": 0.61}, "below_conduction_band_in_HSE06_eV": 4.17}]}, "v_Y": {"stable_charges_in_HSE06": [2, 1, 0, -3], "charge_transition_levels": [{"transition": "(+2/+1)", "above_valence_band_eV": {"HSE06": 0.68, "PBE0": 1.07, "r2SCAN": -0.08, "r2SCAN_in_the_large_cell": -0.05}, "below_conduction_band_in_HSE06_eV": 4.98}, {"transition": "(+1/0)", "above_valence_band_eV": {"HSE06": 0.9, "PBE0": 1.29, "r2SCAN": 0.3, "r2SCAN_in_the_large_cell": 0.31}, "below_conduction_band_in_HSE06_eV": 4.76}, {"transition": "(0/-3)", "above_valence_band_eV": {"HSE06": 1.79, "PBE0": 2.18, "r2SCAN": 0.98, "r2SCAN_in_the_large_cell": 0.98}, "below_conduction_band_in_HSE06_eV": 3.87}], "levels_of_metastable_charges_between": [{"transition": "(0/-1)", "above_valence_band_eV": {"HSE06": 2.05, "PBE0": 2.43, "r2SCAN": 1.22, "r2SCAN_in_the_large_cell": 1.22}, "below_conduction_band_in_HSE06_eV": 3.61}, {"transition": "(-1/-2)", "above_valence_band_eV": {"HSE06": 1.75, "PBE0": 2.13, "r2SCAN": 0.85, "r2SCAN_in_the_large_cell": 0.86}, "below_conduction_band_in_HSE06_eV": 3.91}, {"transition": "(-2/-3)", "above_valence_band_eV": {"HSE06": 1.57, "PBE0": 1.96, "r2SCAN": 0.88, "r2SCAN_in_the_large_cell": 0.87}, "below_conduction_band_in_HSE06_eV": 4.08}]}}, "states": [{"method": "HSE06", "charge": 4, "stable_for_fermi_levels_eV": [0.0, 0.86], "net_spin_μB": 0, "structure": "One N lies between the sites, with 3 O at 1.22 to 1.25 Å and 2 Y at 2.94 to 2.96 Å. A 6-fold site of Y is empty, 1.17 Å from the N. A 4-fold site of O is empty, 3.15 Å from the N. The two empty sites are 2.28 Å apart. Of the host's other atoms, these have drawn apart: Y–O from 2.27 to 3.18 Å.", "energy_eV": {"HSE06": 4040.38}, "of_which_Kumagai_Oba_correction_eV": 1.23, "nearest_atoms": ["N 1.11 -0.56 -0.61", "O 1.13 -0.72 0.60", "O 1.33 0.54 -1.14", "O 0.96 -1.55 -1.37", "Y 0.08 2.27 2.75", "O -1.52 0.75 -1.95", "O -1.61 -1.96 0.85", "Y -2.43 -0.62 2.31", "Y -2.84 1.88 -0.59", "O -1.49 0.92 3.65", "O -3.78 0.63 1.05", "Y 2.83 -2.94 -0.36", "Y 2.41 -0.47 -3.27", "O 0.94 3.27 1.01", "O 3.77 -1.55 -1.86"]}, {"method": "HSE06", "charge": 3, "stable_for_fermi_levels_eV": null, "net_spin_μB": 1, "structure": "One N lies between the sites, with 3 O at 1.31 to 1.34 Å and 2 Y at 2.87 to 2.91 Å. A 6-fold site of Y is empty, 1.05 Å from the N. A 4-fold site of O is empty, 3.11 Å from the N. The two empty sites are 2.28 Å apart. Of the host's other atoms, these have drawn apart: Y–O from 2.27 to 3.03 Å. Its largest moments, in μB, are 0.51 on N, 0.17 on O, 0.15 on O and 0.13 on O.", "energy_eV": {"HSE06": 4041.419}, "of_which_Kumagai_Oba_correction_eV": 0.546}, {"method": "HSE06", "charge": 2, "stable_for_fermi_levels_eV": [0.86, 2.21], "net_spin_μB": 0, "structure": "One N lies between the sites, with 2 O at 1.24 to 1.25 Å and 1 Y at 3.11 Å. A 6-fold site of Y is empty, 1.30 Å from the N. A 4-fold site of O is empty, 2.58 Å from the N. The two empty sites are 2.27 Å apart.", "energy_eV": {"HSE06": 4042.109}, "of_which_Kumagai_Oba_correction_eV": 0.147, "nearest_atoms": ["N 0.20 -0.31 1.07", "O -0.07 -1.46 1.46", "O 1.31 0.13 1.43", "Y -2.53 2.08 0.34", "Y -2.10 -0.46 -2.53", "Y 0.78 2.03 -2.58", "O 2.17 0.77 -1.47", "O -1.08 -2.02 -1.46", "O 2.12 -2.50 -1.10", "O -3.43 0.51 -1.02", "O -0.46 0.52 -3.71", "O -0.78 2.97 1.31", "Y 0.54 2.13 2.97", "Y -2.20 -0.93 3.00"], "next_state_found": {"method": "HSE06", "higher_by_eV": {"HSE06": 0.08}, "net_spin_μB": 0, "structure": "One N lies between the sites, with 2 O at 1.24 to 1.25 Å and 2 Y at 2.86 to 2.94 Å. A 6-fold site of Y is empty, 1.59 Å from the N. A 4-fold site of O is empty, 3.52 Å from the N. The two empty sites are 2.27 Å apart."}}, {"method": "HSE06", "charge": 1, "stable_for_fermi_levels_eV": [2.21, 2.44], "net_spin_μB": 1, "structure": "One N lies between the sites, with 2 O at 1.35 to 1.36 Å and 2 Y at 2.87 to 2.94 Å. A 6-fold site of Y is empty, 1.43 Å from the N. A 4-fold site of O is empty, 2.55 Å from the N. The two empty sites are 2.27 Å apart. Its largest moments, in μB, are 0.64 on N, 0.15 on O and 0.15 on O.", "energy_eV": {"HSE06": 4044.322}, "of_which_Kumagai_Oba_correction_eV": -0.052, "nearest_atoms": ["N 0.13 -0.24 1.12", "O -0.12 -1.50 1.54", "O 1.37 0.17 1.49", "Y -2.48 2.03 0.32", "Y 0.80 1.99 -2.62", "Y -2.07 -0.50 -2.57", "O 2.22 0.74 -1.56", "O -1.05 -2.08 -1.55", "O 2.17 -2.57 -1.17", "O -3.40 0.46 -1.06", "O -0.43 0.48 -3.75", "Y 0.55 1.98 2.88", "Y -2.07 -0.97 2.91", "O -0.77 2.97 1.28", "O -0.90 0.61 3.95"], "next_state_found": {"method": "HSE06", "higher_by_eV": {"HSE06": 0.16}, "net_spin_μB": 1, "structure": "One N lies between the sites, with 2 O at 1.35 Å and 2 Y at 2.65 to 2.80 Å. A 6-fold site of Y is empty, 1.64 Å from the N. A 4-fold site of O is empty, 3.60 Å from the N. The two empty sites are 2.27 Å apart. Its largest moments, in μB, are 0.64 on N, 0.16 on O and 0.15 on O."}}, {"method": "HSE06", "charge": 0, "stable_for_fermi_levels_eV": [2.44, 3.25], "net_spin_μB": 2, "structure": "One N lies between the sites, with 1 O at 1.24 Å and 2 Y at 2.70 to 2.76 Å. A 4-fold site of O is empty, 1.06 Å from the N. A 6-fold site of Y is empty, 1.86 Å from the N. The two empty sites are 2.25 Å apart. Of the host's other atoms, these have drawn apart: Y–O from 2.33 to 3.24 Å. Its largest moments, in μB, are 1.32 on N and 0.56 on O.", "energy_eV": {"HSE06": 4046.758}, "of_which_Kumagai_Oba_correction_eV": 0, "nearest_atoms": ["N 0.13 0.13 0.65", "O 0.95 1.06 0.64", "Y 0.55 -2.21 1.95", "Y -2.29 0.24 1.97", "Y -1.90 -2.18 -0.92", "O -1.22 -0.90 -2.48", "O 2.14 1.93 -2.48", "O 2.00 -1.36 -2.14", "O -1.08 2.40 -2.14", "O -3.32 -1.04 0.41", "O -1.00 -3.39 0.82", "O -0.92 -1.07 3.27", "O -1.06 1.81 2.97", "O 1.99 -0.78 2.97"], "next_state_found": {"method": "HSE06", "higher_by_eV": {"HSE06": 1.33}, "net_spin_μB": 0, "structure": "One N lies between the sites, with 2 O at 1.46 to 1.47 Å and 2 Y at 2.52 to 2.79 Å. A 6-fold site of Y is empty, 1.58 Å from the N. A 4-fold site of O is empty, 2.51 Å from the N. The two empty sites are 2.27 Å apart."}}, {"method": "HSE06", "charge": -1, "stable_for_fermi_levels_eV": null, "net_spin_μB": 1, "structure": "One N lies between the sites, with 1 O at 1.37 Å and 2 Y at 2.41 to 2.56 Å. A 4-fold site of O is empty, 1.07 Å from the N. A 6-fold site of Y is empty, 2.10 Å from the N. The two empty sites are 2.25 Å apart. Of the host's other atoms, these have drawn apart: Y–O from 2.33 to 3.26 Å. Its largest moments, in μB, are 0.72 on N and 0.21 on O.", "energy_eV": {"HSE06": 4050.185}, "of_which_Kumagai_Oba_correction_eV": 0.277}, {"method": "HSE06", "charge": -2, "stable_for_fermi_levels_eV": null, "net_spin_μB": 2, "structure": "One N lies on a 4-fold site of O, with 3 Y at 2.37 to 2.58 Å and 3 O at 2.93 to 3.00 Å. A 6-fold site of Y is empty, 2.30 Å from the N. Its largest moments, in μB, are 1.80 on N.", "energy_eV": {"HSE06": 4053.634}, "of_which_Kumagai_Oba_correction_eV": 0.805}, {"method": "HSE06", "charge": -3, "stable_for_fermi_levels_eV": [3.25, 4.07], "net_spin_μB": 1, "structure": "One N lies on a 4-fold site of O, with 3 Y at 2.22 to 2.31 Å and 1 O at 2.87 Å. A 6-fold site of Y is empty, 2.53 Å from the N. Its largest moments, in μB, are 0.90 on N.", "energy_eV": {"HSE06": 4056.505}, "of_which_Kumagai_Oba_correction_eV": 1.56, "nearest_atoms": ["N 0.60 -0.84 -0.73", "Y -0.62 -1.83 -2.31", "Y 2.07 -1.48 0.82", "Y 1.69 0.85 -1.86", "O -2.31 -0.70 2.00", "O -1.87 2.56 2.27", "O -2.14 2.12 -1.00", "O 1.12 2.42 -0.55", "O 0.97 -0.45 2.48", "O 3.39 -0.18 -0.75", "O 0.87 -0.56 -3.59", "O -1.69 -3.00 -0.69"], "next_state_found": {"method": "HSE06", "higher_by_eV": {"HSE06": 0.03}, "net_spin_μB": 1, "structure": "One N lies 0.36 Å from a 4-fold site of O, with 3 Y at 2.23 to 2.30 Å and 1 O at 2.87 Å. A 6-fold site of Y is empty, 2.69 Å from the N. Its largest moments, in μB, are 0.91 on N."}}, {"method": "HSE06", "charge": -4, "stable_for_fermi_levels_eV": [4.07, 5.66], "net_spin_μB": 0, "structure": "One N lies 0.34 Å from a 4-fold site of O, with 3 Y at 2.10 to 2.19 Å. A 6-fold site of Y is empty, 2.61 Å from the N.", "energy_eV": {"HSE06": 4060.578}, "of_which_Kumagai_Oba_correction_eV": 2.561, "nearest_atoms": ["N 0.62 -0.87 -0.75", "Y -0.58 -1.78 -2.21", "Y 1.96 -1.44 0.78", "Y 1.63 0.77 -1.80", "O -1.90 2.59 2.30", "O -2.18 2.17 -0.98", "O 1.10 2.45 -0.53", "O -2.37 -0.69 2.05", "O 0.94 -0.44 2.55", "O 3.42 -0.12 -0.73", "O 0.83 -0.52 -3.66", "O -1.74 -3.01 -0.66"], "next_state_found": {"method": "HSE06", "higher_by_eV": {"HSE06": 0.16}, "net_spin_μB": 0, "structure": "One N lies 0.47 Å from a 4-fold site of O, with 3 Y at 2.14 to 2.16 Å. A 6-fold site of Y is empty, 2.80 Å from the N."}}, {"method": "HSE06", "charge": -5, "stable_for_fermi_levels_eV": null, "net_spin_μB": 1, "structure": "One N lies on a 4-fold site of O, with 3 Y at 2.09 to 2.14 Å. A 6-fold site of Y is empty, 2.48 Å from the N. Its largest moments, in μB, are 0.15 on Y.", "energy_eV": {"HSE06": 4067.531}, "of_which_Kumagai_Oba_correction_eV": 3.693}], "search": {"charges_tried": [-6, -5, -4, -3, -2, -1, 0, 1, 2, 3, 4, 5, 6], "r2SCAN_relaxations_in_the_small_cell": 750, "r2SCAN_relaxations_in_the_main_cell": 80, "HSE06_relaxations": 47}, "host_crystal": {"lattice": "relaxed in r²SCAN", "primitive_cell_Å": ["5.3046 5.3046 5.3046", "5.3046 -5.3046 -5.3046", "-5.3046 5.3046 -5.3046"], "atoms_Å": ["Y 0.0000 0.0000 0.0000", "Y 0.0000 5.3046 0.0000", "Y 0.0000 0.0000 -5.3046", "Y 5.3046 0.0000 0.0000", "Y -2.3069 5.3046 -2.6523", "Y 7.6115 0.0000 -2.6523", "Y 2.3069 0.0000 -2.6523", "Y 2.9977 5.3046 -2.6523", "Y 2.6523 2.9977 0.0000", "Y 2.6523 2.3069 -5.3046", "Y 7.9569 2.3069 0.0000", "Y -2.6523 2.9977 -5.3046", "Y 0.0000 2.6523 -7.6115", "Y 5.3046 2.6523 2.3069", "Y 5.3046 2.6523 -2.9977", "Y 0.0000 2.6523 -2.3069", "O 1.0434 1.4936 -3.9266", "O 4.2612 3.8110 -1.3780", "O -1.0434 3.8110 -3.9266", "O 6.3480 1.4936 -1.3780", "O 1.0434 9.1156 -1.3780", "O 4.2612 -3.8110 -3.9266", "O -1.0434 6.7981 -1.3780", "O 6.3480 -1.4936 -3.9266", "O 1.3780 6.3480 -3.8110", "O 3.9266 -1.0434 -1.4936", "O 1.3780 4.2612 -1.4936", "O 3.9266 1.0434 -3.8110", "O 3.9266 6.3480 3.8110", "O 1.3780 -1.0434 -9.1156", "O 3.9266 4.2612 1.4936", "O 1.3780 1.0434 -6.7981", "O 1.4936 6.6826 1.0434", "O 3.8110 -1.3780 -6.3480", "O 3.8110 6.6826 -1.0434", "O 1.4936 -1.3780 -4.2612", "O 3.8110 3.9266 -4.2612", "O 1.4936 1.3780 -1.0434", "O 1.4936 3.9266 -6.3480", "O 3.8110 1.3780 1.0434"], "static_permittivity_in_r2SCAN_xx_yy_zz": [12.8, 12.8, 12.8], "supercells": {"small": {"atoms": 80, "nearest_image_Å": 10.6}, "main": {"atoms": 160, "nearest_image_Å": 15, "matrix": [[-1, 1, 0], [0, -1, 1], [1, 2, 1]], "k_point": [-0.02, -0.23, -0.25]}, "large": {"atoms": 320, "nearest_image_Å": 18.4}}}, "notes_on_the_results": {"notes_with_values_in_HSE06_unless_they_name_another_method": ["N_O–v_Y(-4) has a charge correction of 2.6 eV, so its energy is less sure.", "v_Y(+2) has another spin within 0.1 eV, so its spin is undecided.", "v_Y(+2) has more bonds between the host's anions than at -3, so its further holes may be held by the rearranged host as much as by the defect.", "v_Y(+1) has more bonds between the host's anions than at -3, so its further holes may be held by the rearranged host as much as by the defect.", "The search of v_Y(+2) was cut short, or few of its relaxations ended as this defect, so a lower state may be missing.", "v_Y(+3) has a state in which atoms of the host have joined or left their sites to take the further holes, which isn't counted. It would lie under the less positive charges for a Fermi level below 0.72 eV.", "In HSE06 the host traps a hole by itself, 0.13 eV from the band's edge, so a further one that a defect holds no more than 0.05 eV deeper isn't counted."]}, "run_times": ["search of many r²SCAN relaxations, four at a time, in the small cell, 17 runs (79 to 80 atoms): 736 to 2,937 s each on 16 vCPUs (AMD EPYC).", "r²SCAN relaxation, in the main cell, 84 runs: 56 to 472 s each on 8 vCPUs (AMD EPYC, Intel Xeon).", "HSE06 band edges, in the primitive cell (40 atoms): 18 s on 32 vCPUs (AMD EPYC).", "r²SCAN band edges, in the primitive cell, 2 runs (40 atoms): 7 to 10 s each on 32 vCPUs (AMD EPYC).", "HSE06 relaxation, in the main cell, 48 runs: 6 to 69 s each on one H100.", "r²SCAN relaxation, in the large cell, 7 runs: 5 to 15 s each on one H100.", "PBE0 relaxation, in the main cell, 7 runs: 6 to 13 s each on one H100.", "PBE0 band edges, in the primitive cell (40 atoms): 13 s on 32 vCPUs (AMD EPYC)."]}